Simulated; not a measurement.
{"formula": "WSb2O6", "space_group": "P-1", "property": "surface energy and band edges", "of": {"face": "(0 0 1)", "termination": "4 O, with 4 Sb at 0.96 Å beneath it as cut"}, "method": {"name": "r²SCAN on a slab, with HSE06 for the band edges that are marked so", "program": "dft", "known_error": "In our tests on ten faces, ionisation energies were on average 0.4 eV off in HSE06 and 0.8 in r²SCAN, and up to 1.1 and 1.7 too low (MgO), and seven faces' affinities 0.3 and 0.4 eV off on average, and up to 0.9 and 1.2; the surface energy is untested."}, "notes": ["The cut breaks 14.4 Sb–O (2.43 to 2.51 Å) bonds per nm², for the two new faces together.", "The slab is bare and stoichiometric. A learned potential (PET-OMat) chose its cut and starting positions, from which r²SCAN relaxed it, with its middle held. A reconstruction may have been missed.", "The values leave out spin–orbit coupling.", "The remaining notes are on the crystal's structure and ground state.", "The gap in r²SCAN is typically 20 to 30% too narrow, by our tests."], "structure": {"cell": {"a": 7.471, "b": 7.501, "c": 10.252, "alpha": 70.81, "beta": 71.17, "gamma": 83.31}, "sites": [["W", "2i", 0.2277, 0.2714, 0.0107], ["W", "2i", 0.2681, 0.7734, -0.0002], ["Sb", "2i", 0.0683, 0.1255, 0.671], ["Sb", "2i", 0.1279, 0.5683, 0.6682], ["Sb", "2i", 0.3787, 0.9235, 0.3335], ["Sb", "2i", 0.425, 0.374, 0.3319], ["O", "2i", 0.0246, 0.7439, 0.9432], ["O", "2i", 0.0895, 0.7337, 0.1866], ["O", "2i", 0.1241, 0.8023, 0.434], ["O", "2i", 0.1942, 0.3774, 0.5635], ["O", "2i", 0.2424, 0.0895, 0.1852], ["O", "2i", 0.2504, 0.4747, 0.0599], ["O", "2i", 0.2453, 0.0253, 0.9435], ["O", "2i", 0.2659, 0.4031, 0.813], ["O", "2i", 0.3079, 0.1173, 0.4354], ["O", "2i", 0.3833, 0.69, 0.5626], ["O", "2i", 0.4011, 0.7576, 0.8147], ["O", "2i", 0.4749, 0.7541, 0.0577]], "relaxed_in": "r²SCAN", "starting_structure": "a calculated one from the Materials Cloud three-dimensional crystals database, as copied in the data set Massive Atomic Diversity", "slab": {"atoms": 108, "thickness_A": 27.7, "surface_cell": {"a": 7.47, "b": 7.5, "gamma": 83.3}}}, "values": {"surface_energy_J_per_m2": 0.38, "ionisation_energy_eV": 7.24, "electron_affinity_eV": 5.42, "ionisation_energy_hse06_eV": 7.69, "electron_affinity_hse06_eV": 5.23, "gap_at_face_eV": 1.82, "tensile_surface_stress_averaged_over_directions_N_per_m": -0.1, "outer_atoms_move_out_from_slab_middle_A": {"O": 0.03}}, "ground_state": {"method": "r²SCAN", "program": "dft", "energy_above_hull_meV_per_atom": 0, "magnetic_order": "none"}, "run_times": {"this_property": ["The learned potential PET-OMat, first guess at the structure, which DFT may not use (36 atoms): 17 s on 4 vCPUs (AMD EPYC).", "The learned potential PET-OMat, screening and relaxations of candidate slabs, 4 runs: from 3.1 min (at most 128 atoms, 1 face) to 23 min (at most 128 atoms, 13 faces) on 16 vCPUs (AMD EPYC), summing to 37 min.", "r²SCAN relaxation in a fixed cell, 8 runs (cell with vacuum): from 55 s (72 atoms, 6 k-points, 10 steps) to 2.2 min (108 atoms, 6 k-points, 8 steps) on 16 vCPUs (AMD EPYC), summing to 11 min.", "r²SCAN single point, 14 runs: from 10 s (36 atoms, 24 k-points) to 48 s (108 atoms, 6 k-points, cell with vacuum) on 16 vCPUs, summing to 6.3 min.", "r²SCAN single point with band energies, 6 runs: from 9 s (36 atoms, 18 k-points, bands at 1 k-point) to 98 s (108 atoms, 6 k-points, bands at 17 k-points, cell with vacuum) on 16 vCPUs (AMD EPYC), summing to 6.3 min.", "HSE06 single point (36 atoms, 18 k-points): 21 s on 32 vCPUs (AMD EPYC).", "HSE06 single point, 3 runs (72 atoms, 4 k-points, cell with vacuum): 87 s to 2.5 min each on 16 vCPUs (AMD EPYC), summing to 6.2 min.", "Together these used 18 vCPU-hours.", "These runs were for 4 cuts of its faces together."]}}